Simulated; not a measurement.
{"formula": "La2RuGa2", "space_group": "C2/m", "property": "plasma frequency and Fermi velocity", "method": {"name": "r²SCAN", "program": "The DFT code and BoltzTraP2 26.3.1", "known_error": "In our tests on 28 metals, its plasma frequencies missed the measured ones by 13% in the median and were mostly too high, most of all in the magnets Fe and FeSn, at 1.7 and 2.6 times the measured."}, "notes": ["BoltzTraP2 interpolated the bands from 2046 irreducible k-points. The sums over the Fermi surface are at 300 K, without spin–orbit coupling. The plasma frequency is Drude's, unscreened. All electrons are taken to have one mean free path λ, which isn't calculated. Correlations that make electrons heavier are left out."], "values": {"plasma_frequency_eV": 1.94, "rms_fermi_velocity_1e5_m_per_s": 2.73, "resistivity_times_mean_free_path_1e-16_ohm_m2": 38.6, "lowest_plasma_frequency_eV": 1.79, "highest_plasma_frequency_eV": 2.15, "resistivity_times_mean_free_path_along_best_axis_1e-16_ohm_m2": 34.9, "resistivity_times_mean_free_path_along_worst_axis_1e-16_ohm_m2": 42.7}, "structure": {"cell": {"a": 10.57, "b": 4.641, "c": 10.498, "beta": 115.31}, "sites": [["La", "4i", 0.0902, 0, 0.3857], ["La", "4i", 0.3299, 0, 0.8286], ["Ru", "4i", 0.3436, 0, 0.1156], ["Ga", "4i", 0.0893, 0, 0.9361], ["Ga", "4i", 0.3892, 0, 0.3755]], "relaxed_in": "r²SCAN", "starting_structure": "a calculated one from the Alexandria database"}, "ground_state": {"method": "r²SCAN", "program": "dft", "energy_above_hull_meV_per_atom": 56, "magnetic_order": "none"}, "notes_on_the_results": {"notes": ["The plasma frequency is 2.15 eV at 9° from a, 1.86 at 9° from the normal to the ab plane and 1.79 along b, with a root mean square of 1.94. On their own k-mesh, these sums have 0.45 states per eV and atom at the Fermi level.", "The resistivity times λ is 34.9 × 10⁻¹⁶ Ω m² at 9° from a, 39.0 along b and 42.7 at 9° from the normal to the ab plane, with a harmonic mean of 38.6."]}, "run_times": {"this_property": ["r²SCAN single point with band energies, 8 runs (10 atoms, 240 k-points): from 13 s (bands at 86 k-points) to 50 s (bands at 1,023 k-points) on 16 vCPUs (AMD EPYC), summing to 3.9 min.", "BoltzTraP2, band interpolation and Boltzmann transport, 4 runs (10 atoms): from 2 s (6 bands, 86 irreducible k-points) to 16 s (7 bands, 2,046 irreducible k-points) on 4 vCPUs (Intel Xeon), summing to 23 s.", "Together these used 64 vCPU-minutes."]}}